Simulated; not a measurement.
{"formula": "CaLaPS", "space_group": "R3m", "property": "surface energy and band edges", "of": {"face": "(1 0 -1 7)", "terminations": ["half a plane of Ca, with S at 0.56 Å beneath it as cut", "half a plane of Ca, with P at 0.55 Å beneath it as cut"]}, "method": {"name": "r²SCAN+rVV10 on a slab, with HSE06 for the band edges that are marked so", "program": "dft", "known_error": "In our tests on ten faces, ionisation energies were on average 0.4 eV off in HSE06 and 0.8 in r²SCAN, and up to 1.1 and 1.7 too low (MgO), and seven faces' affinities 0.3 and 0.4 eV off on average, and up to 0.9 and 1.2; the surface energy is untested."}, "notes": ["The band edges are the crystal's own, and leave out the face's states in the gap, which either side may hold.", "The cut leaves half of one plane on each side, and a face that ends in a whole plane can have very different values.", "The cut breaks 5.5 Ca–P (2.94 Å), 5.5 Ca–S (2.95 Å), 2.2 La–P (2.90 Å) and 2.2 La–S (3.02 Å) bonds per nm², for the two new faces together.", "The slab's two sides differ, so its energy and stress are their means, and any pair of numbers is in the order of the terminations.", "The slab is bare and stoichiometric. A learned potential (PET-OMat) chose its cut and starting positions, from which r²SCAN+rVV10 relaxed it, with its middle held. A reconstruction may have been missed.", "The remaining notes are on the crystal's structure and ground state.", "The gap in r²SCAN+rVV10 is typically 20 to 30% too narrow, by our tests."], "structure": {"cell": {"a": 4.196, "c": 20.209}, "sites": [["Ca", "3a", 0, 0, 0], ["La", "3a", 0, 0, 0.4949], ["P", "3a", 0, 0, 0.7492], ["S", "3a", 0, 0, 0.2504]], "relaxed_in": "r²SCAN+rVV10", "starting_structure": "a calculated one from the Alexandria database", "slab": {"atoms": 80, "thickness_A": 22.6, "surface_cell": {"a": 8.39, "b": 11.03, "gamma": 101.0}}}, "values": {"mean_surface_energy_J_per_m2": 0.97, "ionisation_energy_eV": [3.87, 3.95], "electron_affinity_eV": [2.77, 2.85], "ionisation_energy_hse06_eV": [4.05, 4.13], "electron_affinity_hse06_eV": [2.61, 2.69], "filled_surface_states_above_valence_top_eV": 0.21, "mean_tensile_surface_stress_averaged_over_directions_N_per_m": 0.3, "outer_atoms_move_out_from_slab_middle_A": [{"Ca": -0.26}, {"Ca": -0.12}]}, "ground_state": {"method": "r²SCAN+rVV10", "program": "dft", "energy_above_hull_meV_per_atom": 77, "magnetic_order": "none"}, "notes_on_the_results": {"notes": ["Another cut of this face gives 0.94 J/m², as the mean of its two sides."]}, "run_times": {"this_property": ["The learned potential PET-OMat, first guess at the structure, which DFT may not use (4 atoms): 10 s on 4 vCPUs (AMD EPYC).", "The learned potential PET-OMat, screening and relaxations of candidate slabs, 4 runs (at most 128 atoms): from 18 s (1 face) to 2.0 min (13 faces) on 16 vCPUs (AMD EPYC), summing to 3.5 min.", "r²SCAN+rVV10 single point, 14 runs (cell with vacuum): from 18 s (28 atoms, 9 k-points) to 3.9 min (80 atoms, 12 k-points) on 16 vCPUs (Intel Xeon), summing to 15 min.", "r²SCAN+rVV10 single point, 6 runs: from 10 s (4 atoms, 135 k-points) to 91 s (4 atoms, 2,002 k-points) on 4 vCPUs (Intel Xeon), summing to 2.8 min.", "r²SCAN+rVV10 relaxation in a fixed cell, 6 runs (cell with vacuum): from 31 s (28 atoms, 9 k-points, 4 steps) to 1.9 min (56 atoms, 4 k-points, 5 steps) on 16 vCPUs (Intel Xeon), summing to 7.1 min.", "r²SCAN+rVV10 single point with band energies, 3 runs (cell with vacuum): from 79 s (40 atoms, 16 k-points, bands at 20 k-points) to 6.2 min (80 atoms, 12 k-points, bands at 17 k-points) on 16 vCPUs (Intel Xeon), summing to 12 min.", "r²SCAN+rVV10 single point with band energies, 2 runs (4 atoms, bands at 1 k-point): 6 s (64 k-points) and 8 s (196 k-points) on 4 vCPUs (Intel Xeon).", "HSE06 single point with band energies (4 atoms, 196 k-points, bands at 1 k-point): 10 s on 16 vCPUs (Intel Xeon).", "HSE06 single point, 3 runs (cell with vacuum): from 2.8 min (56 atoms, 4 k-points) to 3.0 min (28 atoms, 9 k-points) on 16 vCPUs (Intel Xeon), summing to 8.8 min.", "Together these used 13 vCPU-hours.", "These runs were for 5 cuts of its faces together."]}}